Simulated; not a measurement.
{"formula": "(NH4)2MnCl6", "space_group": "I4/m", "property": "effective masses", "method": {"name": "r²SCAN+U+rVV10 without spin–orbit coupling or phonons, as the bare bands' conductivity masses, averaged over each edge's carriers at 300 K", "program": "The DFT code and BoltzTraP2 26.3.1", "known_error": "We have no test on magnets or on crystals of molecules, whose masses depend strongly on the functional and the U, and whose real carriers often hop as small polarons."}, "notes": ["A carrier's mass is the harmonic mean over directions.", "The distance to the next band is the least at one k-point, among the states within 0.1 eV of the edge.", "The moments are held in their order, which a real crystal may have lost at 300 K. Another order, even of nearly the same energy, can halve or double a heavy mass.", "These masses can depend strongly on the U, and with the same U two codes differed by a quarter in one of our tests. Real carriers in such a crystal may hop as small polarons, which are left out.", "The remaining notes are on the crystal's structure and ground state.", "In our tests on five chlorides and bromides, the gap in r²SCAN with a U was up to 1.5 eV too narrow.", "r²SCAN+U+rVV10 can choose the wrong magnetic order, or give one to a crystal that really has none."], "caution": "Some of these results are doubtful; see the notes after them.", "values": {"electron_mass_mₑ": 1.3, "electron_masses_by_direction_mₑ": {"in the ab plane": 0.98, "along c": 3.8}, "electron_density_of_states_mass_mₑ": 1.3, "effective_density_of_conduction_states_at_300_K_per_cm3": 3.7e+19, "distance_to_the_next_conduction_band_of_its_spin_eV": 0.41, "hole_mass_mₑ": 1.6, "hole_masses_by_direction_mₑ": {"in the ab plane": 2.1, "along c": 1.1}, "hole_density_of_states_mass_mₑ": 5.9, "effective_density_of_valence_states_at_300_K_per_cm3": 3.6e+20, "distance_to_the_next_valence_band_of_its_spin_eV": 0.0}, "structure": {"cell": {"a": 6.919, "c": 9.47}, "sites": [["N", "4d", 0, 0.5, 0.25], ["H", "16i", 0.0929, 0.4227, 0.1871], ["Mn", "2a", 0, 0, 0], ["Cl", "4e", 0, 0, 0.2404], ["Cl", "8h", 0.2318, 0.2378, 0]], "relaxed_in": "r²SCAN+U+rVV10 (U = 1.7 eV on Mn)", "starting_structure": "a calculated one, made by putting other elements into a structure from the Materials Project or the Crystallography Open Database and relaxing it with the learned potential PET-OMat"}, "ground_state": {"method": "r²SCAN+U+rVV10", "program": "dft", "energy_above_hull_meV_per_atom": 0, "magnetic_order": "antiferromagnetic"}, "notes_on_the_results": {"notes": ["Two bands of one spin meet at the valence top, to within 5 meV.", "The gap of these bands, 0.98 eV, is well under HSE06's, 1.90, but HSE06 can overstate the gaps of such compounds, so either may be the nearer.", "The magnetic cell is twice as large as the crystal's primitive cell. That folds the bands, so the next band can be the same one, brought from another wavevector."]}, "run_times": {"this_property": ["r²SCAN+U+rVV10 single point with band energies, 7 runs (34 atoms, 96 k-points, spin-polarised): from 17 s (bands at 1 k-point) to 98 s (bands at 261 k-points) on 16 vCPUs (Intel Xeon), summing to 7.0 min.", "BoltzTraP2, band interpolation and Boltzmann transport (34 atoms, 18 bands, 515 irreducible k-points): 14 s on 4 vCPUs (Intel Xeon).", "Together these used 1.9 vCPU-hours."]}}